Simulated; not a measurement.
{"formula": "Ba4Ir2O9", "space_group": "P-3m1", "property": "Raman spectrum", "method": {"name": "harmonic modes at Γ, from force constants by displacements in r²SCAN", "program": "The DFT code, with our own scripts for the modes and their symmetries", "known_error": "In our tests on 8 metals, half of 23 measured Raman lines were met within 2.1%, but three were 13 to 15% off."}, "notes": ["Only a few kinds of bond are examined in naming a mode's motion, so it may also stretch others.", "The lines' areas aren't calculated.", "Scattering by magnons is left out.", "The k-points can move a metal's low modes far: in our tests a denser mesh raised one by half in one metal, and made a large imaginary one real in another.", "The values leave out spin–orbit coupling.", "The remaining notes are on the crystal's structure and ground state.", "Without a U, r²SCAN can turn an insulating oxide or halide with moments into a metal.", "The magnetic orders were compared without spin–orbit coupling, which is strong on Ir, and can change which is lowest.", "r²SCAN can give a metal moments that are too large, or that the real one lacks, and can choose the wrong order."], "caution": "Some of these results are doubtful; see the notes after them.", "structure": {"cell": {"a": 5.855, "c": 8.039}, "sites": [["Ba", "1a", 0, 0, 0], ["Ba", "1b", 0, 0, 0.5], ["Ba", "2d", "1/3", "2/3", 0.2745], ["Ir", "2d", "1/3", "2/3", 0.8539], ["O", "3e", 0.5, 0, 0], ["O", "6i", 0.1791, 0.8209, 0.7198]], "relaxed_in": "r²SCAN", "starting_structure": "a calculated one, made by putting other elements into a structure from the Materials Project or the Crystallography Open Database and relaxing it with the learned potential PET-OMat"}, "values": {"lines_allowed_by_symmetry": 9, "strongest_line_cm-1": null, "strongest_line_percent_of_area": null, "strongest_line_efficiency_1e-9_per_cm_per_sr": null, "total_efficiency_1e-9_per_cm_per_sr": null, "lines": [{"frequency_cm-1": 79, "symmetry": "Eg", "kinetic_energy_and_motion": "Ba 84%"}, {"frequency_cm-1": 99, "symmetry": "A1g", "kinetic_energy_and_motion": "Ba 98%"}, {"frequency_cm-1": 126, "symmetry": "Eg", "kinetic_energy_and_motion": "O 45%, Ir 40%, Ba 15%"}, {"frequency_cm-1": 180, "symmetry": "A1g", "kinetic_energy_and_motion": "Ir 86%"}, {"frequency_cm-1": 244, "symmetry": "Eg", "kinetic_energy_and_motion": "O 64%, Ir 35%"}, {"frequency_cm-1": 317, "symmetry": "Eg", "kinetic_energy_and_motion": "O 90%"}, {"frequency_cm-1": 380, "symmetry": "A1g", "kinetic_energy_and_motion": "O 90%"}, {"frequency_cm-1": 631, "symmetry": "Eg", "kinetic_energy_and_motion": "O 94%; stretches Ir–O"}, {"frequency_cm-1": 756, "symmetry": "A1g", "kinetic_energy_and_motion": "O 96%; stretches Ir–O"}], "optical_modes_by_where_symmetry_allows_them": {"Raman": "4A1g + 5Eg", "infrared": "7A2u + 9Eu", "neither Raman nor infrared": "2A1u + A2g"}}, "ground_state": {"method": "r²SCAN", "program": "dft", "energy_above_hull_meV_per_atom": 24, "magnetic_order": "ferromagnetic", "kind_of_order_is_decided_in_this_method": false}, "notes_on_the_results": {"notes": ["In r²SCAN the crystal has no gap, so any laser would be in resonance.", "A separate calculation of its harmonic spectrum, by frozen waves, found no imaginary mode at its own wavevectors.", "The remaining notes are on the crystal's structure and ground state.", "The magnetic order is undecided, since the lowest states are too close to rank with confidence.", "The Ir ions lie on a symmetry axis and, by a rough count from the net moment, may have their d level partly filled, and no run started from a Jahn–Teller distortion that alternates from ion to ion. So r²SCAN could have missed a gap that needs such a distortion, or an order of the orbitals or charges.", "Spin–orbit coupling takes the ground state's density of states at the Fermi level from 0.17 to 0.21 per eV per atom.", "By the formula's charges, its Ir has four 5d electrons, and in an octahedron spin–orbit coupling usually leaves such an ion with no moment (J = 0). So the real crystal may well have no moments on Ir, and no order of them. In our tests K₂OsBr₆ and Ba₂YIrO₆ kept their moments even with the coupling, though both are really non-magnetic (Warzanowski et al., doi:10.1103/PhysRevB.108.125120, 2023; and Hammerath et al., arXiv:1707.06027, 2017)."]}, "run_times": {"this_property": ["r²SCAN finite-difference Γ-point phonons with their ground state (15 atoms, 450 k-points, spin-polarised): 17 min on 16 vCPUs (AMD EPYC)."]}}